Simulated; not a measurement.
{"formula": "Ba4RhNBr2", "space_group": "P2/m", "property": "orbital make-up of the electronic states", "method": {"name": "r²SCAN+rVV10, with Löwdin's projections of the states", "program": "our DFT code", "known_error": "In our tests on 61 crystals, our DFT code and VASP agreed within 0.05 eV on a centre and 1 point on a share nine times in ten, but another choice of orbitals often changes a share by 10 to 60% of itself, and typically moves a centre by 0.1 eV, or by 0.3 for an early metal's d and 0.7 for a metal's p."}, "notes": ["Our DFT code projects the states on free atoms' orbitals, made orthogonal by Löwdin's method, and our own script averages over energy, so counts and shares are approximate.", "A shell's centre is the mean energy of the middle 80% of its filled states, over all its element's atoms, and its marks are the means around their 10% and 90% points. Its count includes its share of the bonds, so a formally empty shell has one too.", "What a shell has below the lowest energy that is counted, as in the 2s bands of N, O and F, is left out, so its count can be short.", "Energies are from the valence-band top, and states are counted down to −12 eV, or −17 for Ba 5p. A shell may have gaps between its marks, so its centre is a mean and needn't be a level. Weight in a distant band can pull a mark far out, and the centre too.", "The shares of the highest filled and the lowest empty state are means over any states that are degenerate with them. Those within 0.3 eV can differ, since a flatter band nearby can outweigh that state.", "The empty d shell of Ba is projected on for the shares, and not for the counts.", "The d shell of Ba is wide enough to take in part of the neighbours' states, so its weight in the filled states can be too high.", "These states are calculated without spin–orbit coupling, which would split Ba 5p and Br 4p."], "caution": "Some of these results are doubtful; see the notes after them.", "structure": {"cell": {"a": 7.443, "b": 4.293, "c": 8.235, "beta": 107.41}, "sites": [["Ba", "2m", 0.2786, 0, 0.8085], ["Ba", "2n", 0.2577, 0.5, 0.1966], ["Rh", "1a", 0, 0, 0], ["N", "1e", 0.5, 0.5, 0], ["Br", "1f", 0, 0.5, 0.5], ["Br", "1g", 0.5, 0, 0.5]], "relaxed_in": "r²SCAN+rVV10", "starting_structure": "a calculated one from the Alexandria database"}, "values": {"filled_shells": {"Ba 5p": {"electrons_per_atom": 6.0, "centre_eV": -13.02, "lower_mark_eV": -13.6, "upper_mark_eV": -12.4}, "Rh 4d": {"electrons_per_atom": 9.1, "centre_eV": -1.06, "lower_mark_eV": -1.5, "upper_mark_eV": -0.8}, "N 2p": {"electrons_per_atom": 4.7, "centre_eV": -0.74, "lower_mark_eV": -1.0, "upper_mark_eV": -0.5}, "Br 4p": {"electrons_per_atom": 5.7, "centre_eV": -4.36, "lower_mark_eV": -4.9, "upper_mark_eV": -3.8}}, "shares_within_0.3_eV_of_the_valence_band_top_percent": {"Ba 5d": 47, "Br 4p": 3, "Rh 4d": 3, "N 2p": 1, "the rest": 47}, "shares_within_0.3_eV_of_the_conduction_band_bottom_percent": {"Ba 5d": 75, "N 2p": 6, "Br 4p": 1, "Rh 4d": 1, "the rest": 16}, "shares_of_the_highest_filled_state_percent": {"Ba 5d": 48, "Rh 4d": 4, "Br 4p": 2, "the rest": 46}, "shares_of_the_lowest_empty_state_percent": {"Ba 5d": 76, "N 2p": 13, "the rest": 11}}, "ground_state": {"method": "r²SCAN+rVV10", "program": "our DFT code", "energy_above_hull_meV_per_atom": 10, "magnetic_order": "none"}, "notes_on_the_results": {"notes": ["The highest energy at which Ba 5p holds most of the states is −12.59 eV, and the next band begins 1.60 eV above that.", "The rest of the states lies in shells that aren't named, such as most elements' outer s, or in no orbital, as between the atoms. At the valence-band top it is so large that the named shells are a poor description. Most metals' empty p shells aren't projected on, so their neighbours' counts and shares take in part of that weight.", "The remaining notes are on the crystal's structure and ground state.", "In our tests on compounds of Rh, Ir, Pd, Pt or Au with oxygen or a halogen, so narrow a gap in r²SCAN+rVV10 was typically 45 to 65% narrower than HSE06's, which may itself be too wide."]}, "run_times": {"this_property": ["Our DFT code, r²SCAN+rVV10 single point with density of states, 2 runs (8 atoms, 112 k-points, 728-point k-mesh for the density of states): 28 to 40 s each on 16 vCPUs (Intel Xeon).", "Of these, the runs added for the analysis of the shells (methods run: r²SCAN+rVV10) used 7.5 vCPU-minutes.", "Of these, the runs added for the analysis of the band edges (methods run: r²SCAN+rVV10) used 11 vCPU-minutes.", "A calculation may also rest on runs that weren't added for it."]}}